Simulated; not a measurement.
{"formula": "IrSb3", "space_group": "Im-3", "property": "sound speeds, the Debye temperature, and rough estimates of the thermal conductivity", "method": {"name": "Christoffel's equation for sound, starting from the crystal as relaxed in RPBE", "program": "dft", "run_in": "RPBE", "by_quantity": ["Debye temperature, longitudinal speed of sound, transverse speed of sound: RPBE, from the elastic constants"], "in_general": "The elastic constants, from strained cells in the ground state's own method, give the speeds and the Debye temperature. Cahill's model gives the conductivity of a glass, and Slack's formula a rough one for the crystal, with no scattering calculated and the anharmonicity guessed from Poisson's ratio. In our test on 51 measured crystals, with r²SCAN's elastic constants, Slack's was typically off by a factor of 2.6, either way. The ground state's own program gives the stresses. Our own scripts fit the elastic constants to them, and apply the published formulas."}, "values": {"longitudinal_sound_speed_of_a_polycrystal_in_km/s": 4.38, "shear_sound_speed_of_a_polycrystal_in_km/s": 2.56, "Debye_mean_of_the_sound_speeds_in_km/s": 2.84, "highest_sound_speed_in_any_direction_in_km/s": 4.58, "lowest_sound_speed_in_any_direction_in_km/s": 2.41, "acoustic_impedance_of_a_polycrystal_in_MRayl": 38.5, "Debye_temperature_from_the_elastic_constants_in_K": 284, "least_lattice_thermal_conductivity_at_300_K_by_Cahill's_model_in_W/(m_K)": 0.56, "lattice_thermal_conductivity_at_300_K_by_Slack's_formula_in_W/(m_K)": null}, "structure": {"cell": {"a": 9.452}, "sites": [["Ir", "8c", 0.25, 0.25, 0.25], ["Sb", "24g", 0, 0.154, 0.34]], "relaxed_in": "RPBE", "starting_structure": "a measured one from the Crystallography Open Database"}, "notes_on_the_results": {"notes": ["Sound, from the elastic constants by the DFT code's RPBE: in a polycrystal 4.38 km/s lengthwise and 2.56 in shear, from a bulk modulus of 91.7 GPa, a shear modulus of 57.7 GPa and a density of 8.77 g/cm³. Its acoustic impedance is 38.5 MRayl.", "The three waves' speeds in km/s are 4.58, 2.41 and 2.41 along a. Over all directions they range from 2.41 to 4.58.", "Debye temperature: 284 K, from a mean speed of 2.84 km/s, which is over the single crystal's directions and weights the slowest waves most.", "Cahill's model gives 0.56 W/(m K) at 300 K for the conductivity that its lattice would have as a glass, which is roughly the least that it could have.", "In RPBE it is a metal, whose electrons carry and scatter heat, so Slack's estimate is left out."]}, "run_times": {"this_calculation": ["RPBE relaxation in a fixed cell for the elastic constants, 2 runs (16 atoms, 9×9×9 k-mesh, 5 steps): 2.3 to 4.3 min each on 16 vCPUs."]}}